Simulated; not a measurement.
{"property": "core-level binding energies and their shifts (XPS)", "surface": "hydroxylated monoclinic HfO₂(-111), with 2.3 terminal OH and 2.3 bridging OH per nm²", "species": "What this step leaves on the surface.", "step": "Co-reactant's ligand exchange, on hydroxylated monoclinic HfO₂(-111), with 2.3 terminal OH and 2.3 bridging OH per nm²: first Ta(NMe₂)₅ binds at O–H and loses NMe₂ as HNMe₂; and in this step H₂O replaces the grafted group's NMe₂ with OH, releasing HNMe₂", "equation": "O–Ta(NMe₂)₄* + H₂O → O–Ta(NMe₂)₃(OH)* + HNMe₂", "notation": "A star marks what is bound to the surface. The atoms before a grafted atom count the surface's hydrogens that its ligands have taken, and it may be bonded to more. NMe₂ is dimethylamido.", "molecules": ["Ta(NMe₂)₅, pentakis(dimethylamido)tantalum (PDMAT)", "H₂O, water", "HNMe₂, dimethylamine"], "structure_from": "r²SCAN+rVV10 in our DFT code relaxed it, after a search with a learned potential. In that functional the step's energy is -1.54 eV, where a negative one is downhill. That doesn't show that the step occurs, and the product may have lower forms.", "series": ["Core levels after a step on several surfaces: first Ta(NMe₂)₅ binds at X–H and loses NMe₂ as HNMe₂; and in this step H₂O replaces the grafted group's NMe₂ with OH, releasing HNMe₂, changing the surface", "Core levels after a step on hydroxylated monoclinic HfO₂(-111), with 2.3 terminal OH and 2.3 bridging OH per nm²: first TaL₅ binds at O–H and loses L as HL; and in this step H₂O replaces the grafted group's L with OH, releasing HL, changing the ligand L"], "slab": "The slab was cut from the bulk crystal, with 3 trilayers, of which the lowest is held. Water was split on it, at places that were sought with the learned potential PET-MAD and ranked in r²SCAN+rVV10. Its back has the same ending, which is held too. Here its cell has 79 O, 36 Hf, 30 H, Ta, 6 C and 3 N in all, on 1.31 nm², which makes 0.76 of the added species per nm². A terminal OH can lean over to bridge two Hf at almost no change of energy, so an adsorbate can move it. On the like face of ZrO₂ every OH is bridging.", "definition": "A binding energy is the energy that takes one electron out of that atom's core shell, with the other electrons relaxed and the nuclei held, as in the main line of an X-ray photoelectron spectrum (XPS). It counts from the clean face's vacuum level, with the substrate's own lines held where they are on the clean face, as spectra are aligned in practice. A measured spectrum counts from the sample's Fermi level, and so lies several eV lower, so it's the distances between the lines here, the substrate's included, that compare with one. A shift is this line less the other, so that a positive one is a higher binding energy. Its initial-state part is the change in the depth of the shell's Kohn–Sham level without a hole, and its final-state part is the rest, which is negative where the hole is better screened. Satellites, multiplets and vibrations are left out.", "method": "Plane-wave PAW DFT in VASP 6.6.1, in r²SCAN, HSE06 and PBEsol, all on that one structure, with a cutoff of 450 eV, real-space projectors, Gaussian smearing of 0.05 eV, the Γ point, and the Coulomb kernel cut off across the vacuum. The PAW files are O, Hf_sv_GW, H, Ta_pv, C and N_GW. Each energy is the difference of two self-consistent total energies, with and without the hole (ΔSCF). The hole is spherical and has no spin, and the rest of the core is frozen. The runs have no spin. The electron leaves the slab. Our own classical correction turns the thin slab, with a hole in every cell, into a thick solid with one hole. It treats the hole as a charge in a layered dielectric (after Komsa and Pasquarello, Phys. Rev. Lett. 110, 095505, 2013), whose permittivity is the slab's own answer to a field in r²SCAN. With a hole the bands' fillings are held, with few or no empty bands, so VASP's warnings of too few bands and of their order are expected. The energy is minimised until a step gains under 3 meV, or for at most 16 steps (twice, if those still gain over 30), in PBEsol from the ground state's orbitals, and then in each other functional from the last one's. That aims at the state which grows out of the ground state, though where the hole pulls an empty level down, electrons can drift into it. Charges are Bader's, from critic2, and count the hole's own. They're only a rough guide to a shift, since a hole makes its atom's basin swell, and the border between two atoms of one element moves easily. So a species' gain of Bader electrons overstates what the hole draws from the slab, most of all where its atom is bonded to the surface. A bond here is a distance within about 0.4 Å of the sum of two covalent radii.", "scale": "The calculation gives only differences, so each functional is made to match one measured line of each element, which no shift depends on: Ta 4f7/2 at 21.6 eV from the Fermi level in tantalum (as given by the X-Ray Data Booklet), with HSE06 made to match r²SCAN on TaCl5 gas instead; O 1s at 539.9 eV in H2O gas (as given by Ozaki et al., 2016); N 1s at 405.52 eV in NH3 gas (as given by Jana and Herbert, 2023); C 1s at 290.84 eV in CH4 gas (as given by Wang and Chong, 2025); Hf 4f7/2 at 14.2 eV from the Fermi level in hafnium (as given by the X-Ray Data Booklet), with HSE06 made to match r²SCAN on HfCl4 gas instead. ", "known_errors": "Our lab check was on OH, water and small molecules on oxides, half of them on TiO₂. r²SCAN missed 14 measured shifts between two lines of one element in one sample by 0.30 eV on average, or 11% of their mean size (HSE06 by 0.31 eV and PBEsol by 0.29 eV), and by 1.1 at most, and had the right sign in 14 of the 14 of 0.2 eV or more. It missed 4 distances between lines of unlike elements by 0.34 eV on average, or 0.16% (HSE06 by 0.26 eV and PBEsol by 0.53 eV), and by 0.5 at most. That met our own marks. It had no case like this one, with such a species on this sort of substrate, so these values' errors may be larger. A transition metal's own line in a compound is less sure: r²SCAN missed 6 measured shifts of Ti, Cr, Fe and Co between gases by 0.45 eV on average, or 18% (HSE06 by 0.30 eV). The scale of Ta and Hf is set in a metallic crystal, and carries over to other materials less well. On such scales r²SCAN's binding energies of gases were off from measurements by -0.1 to +0.1 eV for Sn, -1.2 to -0.3 eV for Ti, -1.1 to -0.3 eV for Cr, +0.3 to +0.4 eV for Fe and +0.2 to +0.9 eV for Co (at most 0.3%), and no other element was tested. A distance between such a line and another element's has that error too, and shifts between like compounds should be surer. On the molecules by which we chose the PAW files, r²SCAN's shifts differed on average from those of all-electron PySCF, whose whole core relaxes, by 0.19 eV for Ta (6%; 3 molecules; 0.07 eV in the final-state part alone), 0.03 eV for O (2%; 8 molecules; 0.05 eV in the final-state part alone), 0.04 eV for N (1%; 8 molecules; 0.02 eV in the final-state part alone), 0.05 eV for C (1%; 10 molecules; 0.03 eV in the final-state part alone) and 0.04 eV for Hf (2%; 3 molecules; 0.25 eV in the final-state part alone). In tests on a few insulators and semiconductors, a line moved by 0.03 eV on average and 0.16 at most with the holes twice as far apart, at the same coverage (21 holes, in PBEsol); by 0.03 eV on average and 0.10 at most with a thicker slab (9 holes, in PBEsol); by 0.01 eV on average and 0.08 at most with a finer k-mesh (15 holes, in PBEsol); by 0.03 eV on average and 0.13 at most with a cutoff of 600 eV and exact projectors (9 holes, in r²SCAN). Between our thin slabs of one compound, the distance of the substrate's own lines from each other varies by up to about 0.4 eV (0.7 in SrTiO₃). No shift of a surface species from a free molecule was checked against measurements, and such a one also has the error of the face's vacuum level. The lines are for this coverage, and include the field of the species in the other cells. In three PBEsol tests outside metals, a quarter of the coverage moved a line by 0.14 to 0.37 eV, or 14 to 27% of the species' change to the vacuum level. A line also depends on its structure: bonds 0.02 Å shorter moved one molecule's Hf 4f by 0.22 eV.", "substrate": {"about": "Its own lines are of a hole on one atom near the clean slab's middle, which is only 5 Å under its outermost atoms, moved by their initial-state shifts to the mean of that element's atoms there.", "binding_energy_eV": {"Hf 4f7/2": {"r²SCAN": 21.33, "HSE06": 21.31, "PBEsol": 20.97}, "O 1s": {"r²SCAN": 535.2, "HSE06": 535.2, "PBEsol": 535.35}}, "standard_deviation_of_those_atoms'_levels_in_r²SCAN_eV": {"Hf": 0.05, "O": 0.21}, "electronic_permittivity_in_the_slab's_middle_in_r²SCAN": 4.4, "change_of_the_vacuum_level_from_the_clean_face's_in_r²SCAN_eV": -0.77}, "lines": [{"line": "Ta 4f7/2", "atom": "Ta1", "which_is": "Ta in C6H19N3OTa, bonded to O and 3 N, and to 2 O of the surface", "atoms_like_it_with_itself": 1, "bond_lengths_ang": {"O": [1.98], "N": [2.0, 2.04, 2.18], "surface O": [2.01, 2.16]}, "height_over_the_clean_face's_outermost_heavy_atom_ang": 0.7, "binding_energy_eV": {"r²SCAN": 30.62, "HSE06": 30.64, "PBEsol": 30.07}, "shifts": [{"from": "free Ta(NMe2)5's Ta bonded to 5 N", "eV": {"r²SCAN": 1.24, "HSE06": 1.3, "PBEsol": 1.17}, "initial-state_part_in_r²SCAN_eV": 2.01, "final-state_part_in_r²SCAN_eV": -0.77}], "in_r²SCAN": {"bader_charge_without_and_with_the_hole_e": [2.74, 2.5], "species'_gain_of_bader_electrons_with_the_hole": 0.38, "correction_for_the_hole's_images_already_included_eV": 2.76}}, {"line": "O 1s", "atom": "O2", "which_is": "O in C6H19N3OTa, bonded to H and Ta, and to Hf of the surface", "atoms_like_it_with_itself": 1, "bond_lengths_ang": {"H": [1.02], "Ta": [1.98], "surface Hf": [2.19]}, "hydrogen_bonds": ["donated to O, 1.57 Å from the H"], "height_over_the_clean_face's_outermost_heavy_atom_ang": 0.2, "binding_energy_eV": {"r²SCAN": 536.46, "HSE06": 536.47, "PBEsol": 536.48}, "shifts": [{"from": "the substrate's own line", "eV": {"r²SCAN": 1.26, "HSE06": 1.27, "PBEsol": 1.13}, "initial-state_part_in_r²SCAN_eV": 0.66, "final-state_part_in_r²SCAN_eV": 0.6}, {"from": "free H2O's O bonded to 2 H", "eV": {"r²SCAN": -3.44, "HSE06": -3.43, "PBEsol": -3.42}, "initial-state_part_in_r²SCAN_eV": 0.3, "final-state_part_in_r²SCAN_eV": -3.74}], "in_r²SCAN": {"bader_charge_without_and_with_the_hole_e": [-1.31, -0.82], "species'_gain_of_bader_electrons_with_the_hole": 0.24, "correction_for_the_hole's_images_already_included_eV": 2.63}}, {"line": "N 1s", "atom": "N3", "which_is": "N in C6H19N3OTa, bonded to 2 C and Ta, and to Hf of the surface", "atoms_like_it_with_itself": 1, "bond_lengths_ang": {"C": [1.47, 1.47], "Ta": [2.18], "surface Hf": [2.33]}, "height_over_the_clean_face's_outermost_heavy_atom_ang": 0.7, "binding_energy_eV": {"r²SCAN": 403.24, "HSE06": 403.35, "PBEsol": 403.38}, "shifts": [{"from": "free Ta(NMe2)5's N bonded to 2 C and Ta (the mean of 5 such atoms, at 402.88 eV in r²SCAN, which lie from 402.74 to 403.32)", "eV": {"r²SCAN": 0.35, "HSE06": 0.41, "PBEsol": 0.32}, "initial-state_part_in_r²SCAN_eV": 1.27, "final-state_part_in_r²SCAN_eV": -0.92}], "in_r²SCAN": {"bader_charge_without_and_with_the_hole_e": [-1.31, -1.22], "species'_gain_of_bader_electrons_with_the_hole": 0.22, "correction_for_the_hole's_images_already_included_eV": 2.7}}, {"line": "C 1s", "atom": "C4", "which_is": "C in C6H19N3OTa, bonded to 3 H and N", "atoms_like_it_with_itself": 6, "bond_lengths_ang": {"H": [1.09, 1.1, 1.1], "N": [1.46]}, "height_over_the_clean_face's_outermost_heavy_atom_ang": 1.8, "binding_energy_eV": {"r²SCAN": 290.49, "HSE06": 290.53, "PBEsol": 290.44}, "shifts": [{"from": "free Ta(NMe2)5's C bonded to 3 H and N", "eV": {"r²SCAN": -0.18, "HSE06": -0.16, "PBEsol": -0.21}, "initial-state_part_in_r²SCAN_eV": 0.71, "final-state_part_in_r²SCAN_eV": -0.89}], "in_r²SCAN": {"bader_charge_without_and_with_the_hole_e": [0.35, -0.74], "species'_gain_of_bader_electrons_with_the_hole": 0.14, "range_of_the_like_atoms'_initial-state_shifts_from_this_one_eV": [-0.12, 0.3], "correction_for_the_hole's_images_already_included_eV": 2.82}}, {"line": "N 1s", "atom": "N5", "which_is": "N in C6H19N3OTa, bonded to 2 C and Ta", "atoms_like_it_with_itself": 2, "bond_lengths_ang": {"C": [1.45, 1.46], "Ta": [2.04]}, "hydrogen_bonds": ["accepted from O, 2.23 Å from the H"], "height_over_the_clean_face's_outermost_heavy_atom_ang": 2.2, "binding_energy_eV": {"r²SCAN": 403.08, "HSE06": 403.16, "PBEsol": 403.26}, "shifts": [{"from": "free Ta(NMe2)5's N bonded to 2 C and Ta (the mean of 5 such atoms, at 402.88 eV in r²SCAN, which lie from 402.74 to 403.32)", "eV": {"r²SCAN": 0.2, "HSE06": 0.22, "PBEsol": 0.21}, "initial-state_part_in_r²SCAN_eV": 1.15, "final-state_part_in_r²SCAN_eV": -0.95}], "in_r²SCAN": {"bader_charge_without_and_with_the_hole_e": [-1.26, -1.19], "species'_gain_of_bader_electrons_with_the_hole": 0.24, "range_of_the_like_atoms'_initial-state_shifts_from_this_one_eV": [0.0, 0.23], "correction_for_the_hole's_images_already_included_eV": 2.85}}, {"line": "Hf 4f7/2", "atom": "Hf6", "which_is": "surface Hf bonded to 6 O, and to O of the species", "atoms_like_it_with_itself": 1, "bond_lengths_ang": {"O": [2.04, 2.11, 2.11, 2.12, 2.22, 2.24], "species O": [2.19]}, "height_over_the_clean_face's_outermost_heavy_atom_ang": -1.9, "binding_energy_eV": {"r²SCAN": 21.32, "HSE06": 21.31, "PBEsol": 20.95}, "shifts": [{"from": "the substrate's own line", "eV": {"r²SCAN": -0.01, "HSE06": 0.0, "PBEsol": -0.02}, "initial-state_part_in_r²SCAN_eV": -0.05, "final-state_part_in_r²SCAN_eV": 0.04}], "in_r²SCAN": {"bader_charge_without_and_with_the_hole_e": [2.65, 2.8], "correction_for_the_hole's_images_already_included_eV": 2.44}}, {"line": "O 1s", "atom": "O7", "which_is": "surface O bonded to 3 Hf, and to Ta of the species", "atoms_like_it_with_itself": 1, "bond_lengths_ang": {"Hf": [2.24, 2.3, 2.31], "species Ta": [2.16]}, "height_over_the_clean_face's_outermost_heavy_atom_ang": -1.1, "binding_energy_eV": {"r²SCAN": 535.27, "HSE06": 535.3, "PBEsol": 535.38}, "shifts": [{"from": "the substrate's own line", "eV": {"r²SCAN": 0.07, "HSE06": 0.1, "PBEsol": 0.03}, "initial-state_part_in_r²SCAN_eV": 0.16, "final-state_part_in_r²SCAN_eV": -0.09}], "in_r²SCAN": {"bader_charge_without_and_with_the_hole_e": [-1.36, -0.83], "correction_for_the_hole's_images_already_included_eV": 2.54}}, {"line": "Hf 4f7/2", "atom": "Hf8", "which_is": "surface Hf bonded to 6 O, and to N of the species", "atoms_like_it_with_itself": 1, "bond_lengths_ang": {"O": [2.01, 2.07, 2.12, 2.18, 2.2, 2.31], "species N": [2.33]}, "height_over_the_clean_face's_outermost_heavy_atom_ang": -1.6, "binding_energy_eV": {"r²SCAN": 21.23, "HSE06": 21.22, "PBEsol": 20.87}, "shifts": [{"from": "the substrate's own line", "eV": {"r²SCAN": -0.1, "HSE06": -0.09, "PBEsol": -0.1}, "initial-state_part_in_r²SCAN_eV": -0.07, "final-state_part_in_r²SCAN_eV": -0.03}], "in_r²SCAN": {"bader_charge_without_and_with_the_hole_e": [2.61, 2.74], "correction_for_the_hole's_images_already_included_eV": 2.49}}, {"line": "O 1s", "atom": "O9", "which_is": "surface O bonded to 2 Hf, and to Ta of the species", "atoms_like_it_with_itself": 1, "bond_lengths_ang": {"Hf": [2.11, 2.2], "species Ta": [2.01]}, "height_over_the_clean_face's_outermost_heavy_atom_ang": -0.6, "binding_energy_eV": {"r²SCAN": 535.13, "HSE06": 535.15, "PBEsol": 535.27}, "shifts": [{"from": "the substrate's own line", "eV": {"r²SCAN": -0.07, "HSE06": -0.05, "PBEsol": -0.08}, "initial-state_part_in_r²SCAN_eV": -0.02, "final-state_part_in_r²SCAN_eV": -0.05}], "in_r²SCAN": {"bader_charge_without_and_with_the_hole_e": [-1.27, -0.79], "correction_for_the_hole's_images_already_included_eV": 2.58}}], "agreement_of_the_functionals": {"shifts_whose_sign_they_agree_on": 6, "shifts_whose_sign_they_disagree_on": 0, "other_shifts_within_0.1_eV_of_zero_in_one_or_more": 4, "their_mean_span": "0.06 eV, or 8% of the shifts' mean size"}, "clean_face's_top_atoms'_binding_energies_in_r²SCAN_eV": ["O bonded to H and Hf, 0.0 Å deep: 535.96", "Hf bonded to 7 O, 1.9 Å deep: 21.28", "Hf bonded to 7 O, 2.2 Å deep: 21.59", "O bonded to H and 2 Hf, 0.6 Å deep: 536.22", "O bonded to 3 Hf, 1.3 Å deep: 534.75", "O bonded to 3 Hf, 1.2 Å deep: 535.15", "Hf bonded to 6 O, 1.9 Å deep: 21.52", "O bonded to 4 Hf, 2.8 Å deep: 535.51", "O bonded to 3 Hf, 2.0 Å deep: 534.75", "O bonded to 3 Hf, 1.7 Å deep: 535.11", "O bonded to 3 Hf, 3.2 Å deep: 535.19"], "structure": {"about": "In Å, with z along the outward normal. The atoms with lines are numbered, and the rest of the species and the slab's nearest atoms follow.", "cell_ang": [[11.87, 0.0, 0.0], [-4.945, 11.033, 0.0], [0.0, 0.0, 25.0]], "atoms": ["Ta1 0.00 0.00 0.00", "O2 -0.09 -1.92 -0.47", "N3 -0.70 2.06 0.05", "C4 2.85 0.56 1.14", "N5 -1.33 -0.45 1.48", "Hf6 -0.83 -2.03 -2.53", "O7 -1.23 0.04 -1.78", "Hf8 -0.32 2.11 -2.25", "O9 1.25 0.92 -1.27", "C 1.58 -1.01 2.39", "N 1.55 -0.10 1.25", "H 0.65 -1.57 2.47", "H 1.75 -0.47 3.32", "H 2.40 -1.73 2.27", "H 3.07 1.10 2.07", "H 2.86 1.26 0.31", "H 3.65 -0.17 0.98", "C -2.07 2.44 0.43", "C 0.23 3.01 0.68", "H -2.82 1.84 -0.08", "H -2.24 3.49 0.19", "H -2.23 2.32 1.51", "H 0.20 2.92 1.77", "H 1.25 2.86 0.34", "H -0.05 4.04 0.42", "C -1.44 0.31 2.71", "C -2.06 -1.71 1.64", "H -0.82 1.21 2.67", "H -2.47 0.59 2.93", "H -1.09 -0.30 3.56", "H -1.60 -2.33 2.43", "H -3.09 -1.52 1.95", "H -2.07 -2.29 0.72", "H 0.71 -2.54 -0.35", "O 1.94 -3.47 -0.66", "O 0.98 3.63 -2.45", "O -0.81 -2.24 -4.56", "H -2.98 -0.21 -0.01", "O 0.68 1.15 -3.79", "Hf 2.38 0.22 -2.91", "O 0.29 -3.81 -2.65", "O -2.09 -3.58 -1.84", "O -2.09 2.00 -3.41", "O 1.18 -1.41 -2.73", "O -1.42 3.97 -1.92", "O -2.85 -1.49 -3.27", "H 2.74 -3.45 -0.12", "O -3.70 -0.19 -0.65", "Hf -3.36 0.43 -2.56", "O 2.91 4.32 -0.56", "O 4.21 0.16 -1.84", "H 3.73 4.09 -0.10", "H 1.22 -5.40 -0.90", "O 0.72 -6.14 -1.29", "O -4.41 2.28 -2.40", "H -4.41 -1.72 -0.90", "Hf 2.28 -3.21 -2.72", "O 3.36 2.20 -3.28"]}, "run_times": ["the ground state of a slab in VASP, in PBEsol and then r²SCAN and then HSE06, with its answer to a field (155 atoms): 3,897 s on 16 vCPUs (Intel Xeon).", "a core hole of a slab in VASP, in PBEsol and then r²SCAN and then HSE06, 9 runs (155 atoms): 1,958 to 3,841 s each on 16 vCPUs (AMD EPYC, Intel Xeon)."]}